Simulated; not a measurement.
{"formula": "Li2CoI4", "space_group": "I-42m", "property": "band gap", "method": {"name": "HSE06, without phonons or spin–orbit coupling, but for the values that name the coupling", "program": "dft", "known_error": "In our tests on 44 magnetic insulators of 3d metals, HSE06 missed the measured gap, mostly an edge of absorption, by 0.7 eV on average, and was usually too wide."}, "notes": ["Whether the gap is direct is judged in the zone of the magnetic cell, which is twice as large as the crystal's primitive cell and folds its bands.", "Excitations within a partly filled d shell can absorb light far below this gap.", "That is with the moments along c, and is only an estimate, since a magnet's band edges may be other states in the two methods.", "The remaining notes are on the crystal's structure and ground state.", "r²SCAN+U+rVV10 can choose the wrong magnetic order, or give one to a crystal that really has none."], "structure": {"cell": {"a": 6.324, "c": 11.989}, "sites": [["Li", "4d", 0, 0.5, 0.25], ["Co", "2a", 0, 0, 0], ["I", "8i", 0.2466, 0.2466, 0.1179]], "relaxed_in": "r²SCAN+U+rVV10 (U = 2.3 eV on Co)", "starting_structure": "a calculated one, made by putting other elements into a structure from the Materials Project or the Crystallography Open Database and relaxing it with the learned potential PET-OMat"}, "values": {"band_gap_eV": 3.39, "gap_type": "indirect", "least_direct_gap_eV": 3.46, "band_gap_with_spin_orbit_eV": 3.19, "sizes_of_the_largest_moments_within_atomic_spheres_μB": {"Co": 2.62}}, "ground_state": {"method": "r²SCAN+U+rVV10", "program": "dft", "energy_above_hull_meV_per_atom": 12, "band_gap_eV": 2.57, "band_gap_with_spin_orbit_eV": 2.37, "magnetic_order": "antiferromagnetic"}, "notes_on_the_results": {"notes": ["The gap with spin–orbit coupling is HSE06's, less the 0.20 eV that the coupling takes from the gap in r²SCAN+U+rVV10 on this structure."]}, "run_times": {"this_property": ["HSE06 single point with band energies (14 atoms, 25 k-points, bands at 6 k-points, spin-polarised): 98 s on 16 vCPUs (Intel Xeon)."]}}